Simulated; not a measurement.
{"reaction": "Zr(NMe2)3(Me-amd) → Zr(NMe2)3 + Me-amd", "what": "Loss of Me-amd from (N,N'-dimethylacetamidinato)tris(dimethylamido)zirconium as a radical, in the gas", "ligands": {"NMe2": "dimethylamido", "Me-amd": "N,N'-dimethylacetamidinato"}, "about": "Each species is calculated as one uncharged molecule in vacuum, in its lowest form found, whatever its form in a real solid, liquid or vapour. Molecules are chosen to fill series, and some have never been made.", "series": ["Loss of Me-amd from M(NMe2)3(Me-amd) as a radical, in the gas", "Loss of X from Zr(NMe2)3X as a radical, in the gas"], "method": {"program": "The DFT code, in Gaussian basis sets, with all electrons and scalar relativity (X2C).", "structures": "Shapes, conformers and spins were searched with the learned potential OrbMol-v2. The lowest few of each spin were then relaxed in PBE0-D3(BJ), which also gave the harmonic vibrations. That used x2c-TZVPPall on C and H, and the energies' basis on other atoms.", "energies": "Single points on those structures, each with a search for lower electronic states, in x2c-TZVPPall (quadruple zeta from K on) with added diffuse functions, and with no counterpoise correction. Open shells are unrestricted, and so is a singlet where that lowers it. Each species has the spin that is lowest in ωB97M-V, which is the main method. ωB97M(2) is a double hybrid. Its second-order term can fail badly for a partly filled d shell, above all in the first row.", "CCSD(T)": "On restricted Hartree–Fock orbitals, in x2c-TZVPPall, plus MP2's change on going to x2c-QZVPPall with added diffuse functions. Hf to Hg instead have cc-pwCVTZ-PP and cc-pwCVQZ-PP, with core potentials. The valence is correlated, with any shells just under it, and the rest is frozen. It isn't extrapolated to a complete basis. Where CCSD(T)'s reference wasn't Hartree–Fock's lowest determinant, both runs of MP2 kept that reference, by maximum overlap. ", "thermal_terms": "An ideal gas at 1 bar, of rigid rotors with PBE0-D3(BJ)'s unscaled harmonic vibrations. The entropy of modes under about 100 cm⁻¹ is damped by Grimme's formula. Only one conformer counts, so entropies and free energies of floppy molecules are rough. All the methods share these terms, and the spin–orbit shift.", "charges_and_bond_orders": "Intrinsic charges and spin populations come from the DFT code's own form of intrinsic atomic orbitals, and bond orders are Wiberg–Mayer indices in similar orbitals.", "spin_orbit_coupling": "Its shift is that of self-consistent two-component PBE0, in a triple-zeta basis with spin–orbit core potentials on heavy atoms. A light degenerate radical has its first-order lowering instead, and a free F, Cl or Br atom has its hydride's shift plus that lowering (an atom's from the DFT code's built-in PBE atom)."}, "check_against_measurements": "This reaction counts as unchecked, as the check had too few cases like it. On 30 measured transition metals' bond enthalpies (nearly all to F, Cl or methyl, and none of them to Zr or Hf), ωB97M-V is off by a mean of 18 kJ/mol (4.8%), and passes the marks that were set beforehand.", "check_of_the_search": "Of 139 random reactions that were searched again, with 2.5 times the effort and other random starts, 0 of 263 species and 2 of 32 saddles came out over 4 kJ/mol lower. The largest fall in a barrier was 41 kJ/mol (13%). The reaction enthalpies moved by a mean of 0.1 kJ/mol (0.04%). That leaves out 1 whose repeat hadn't ended.", "doubts": ["Some of these results are doubtful; see the notes after them."], "products_less_reactants": {"enthalpy_at_298_K_kJ_per_mol": {"ωB97M-V": 449.5, "PBE0-D3(BJ)": 426.7, "r²SCAN-D4": 414.4, "ωB97M(2)": 452.6, "CCSD(T)": 450.2}, "agreement": "The 5 values agree on its sign. They span 38 kJ/mol, or 9% of ωB97M-V's.", "its_parts_kJ_per_mol": {"ωB97M-V electronic energy": 459.1, "spin–orbit shift": -0.1, "PBE0-D3(BJ) zero-point energy": -8.9, "heating to 298 K": -0.7}, "PBE0-D3(BJ)_entropy_at_298_K_J_per_mol_K": 189, "ωB97M-V_Gibbs_energy_at_1_bar_kJ_per_mol": {"298 K": 393, "500 K": 353, "700 K": 313}, "D3(BJ)_dispersion's_part_of_PBE0's_value_kJ_per_mol": 30.4}, "the_broken_bond_in_PBE0-D3(BJ)": {"ligand": "Me-amd", "binds": "by 2 of its 2 possible donor atoms", "distances_Å": {"Zr–N": [2.224, 2.32]}, "sum_of_those_bonds'_orders": 0.94, "ligand's_intrinsic_charge_e": -0.37, "ligand's_Bader_charge_e": -0.66, "electronic_energy_to_part_the_unrelaxed_fragments_kJ_per_mol": 503, "their_relaxation_afterwards_kJ_per_mol": {"the rest": -41, "the ligand": -26}}, "ceilings_on_the_rate": {"method": "A rough ceiling, as no path was searched: the equilibrium constant, times the rate at which the two products would rejoin if every collision of hard spheres 5 Å across did so, and at most kT/h. A barrier to rejoining, a change of spin or the need to line up makes the real rate lower, perhaps by powers of ten. It's the forward rate alone, in the high-pressure limit, so a small molecule at a reactor's pressure can be far slower, and a surface far faster. The rates aren't checked against measurements, and an error of 10 kJ/mol changes one 8-fold at 300 °C. The methods share their entropies, whose error can be tenfold too, and isn't in the spread.", "200 °C": {"log10_of_the_rate_per_s": {"ωB97M-V": -29.9, "PBE0-D3(BJ)": -27.3, "r²SCAN-D4": -26.0, "ωB97M(2)": -30.2, "CCSD(T)": -29.9}, "spread_across_methods_in_powers_of_ten": 4.2, "in_ωB97M-V": {"set_by": "the products' parting", "ΔH_kJ_per_mol": 447, "log10_of_the_prefactor_of_exp(−ΔH/RT)_per_s": 19.5}}, "300 °C": {"log10_of_the_rate_per_s": {"ωB97M-V": -21.2, "PBE0-D3(BJ)": -19.1, "r²SCAN-D4": -18.0, "ωB97M(2)": -21.5, "CCSD(T)": -21.2}, "spread_across_methods_in_powers_of_ten": 3.5, "in_ωB97M-V": {"set_by": "the products' parting", "ΔH_kJ_per_mol": 446, "log10_of_the_prefactor_of_exp(−ΔH/RT)_per_s": 19.5}}, "400 °C": {"log10_of_the_rate_per_s": {"ωB97M-V": -15.1, "PBE0-D3(BJ)": -13.3, "r²SCAN-D4": -12.4, "ωB97M(2)": -15.3, "CCSD(T)": -15.1}, "spread_across_methods_in_powers_of_ten": 3.0, "in_ωB97M-V": {"set_by": "the products' parting", "ΔH_kJ_per_mol": 445, "log10_of_the_prefactor_of_exp(−ΔH/RT)_per_s": 19.5}}}, "species": [{"species": "Zr(NMe2)3(Me-amd)", "name": "(N,N'-dimethylacetamidinato)tris(dimethylamido)zirconium", "formula": "C10H27N5Zr", "spin": "singlet", "starts_relaxed": {"by the learned potential": 32, "by DFT, until clearly higher": 2}, "in_PBE0-D3(BJ)": {"bonds_to_the_centre": [{"ligand": "NMe2", "count": 1, "distances_Å": {"Zr–N": 2.034}, "bond_order": 1.01, "relaxed_force_constant_N_per_m": 290, "ligand's_intrinsic_charge_e": -0.31}, {"ligand": "NMe2", "count": 1, "distances_Å": {"Zr–N": 2.061}, "bond_order": 0.93, "relaxed_force_constant_N_per_m": 260, "ligand's_intrinsic_charge_e": -0.35}, {"ligand": "NMe2", "count": 1, "distances_Å": {"Zr–N": 2.073}, "bond_order": 0.87, "relaxed_force_constant_N_per_m": 251, "ligand's_intrinsic_charge_e": -0.38}, {"ligand": "Me-amd", "count": 1, "binds": "by 2 of its 2 possible donor atoms", "distances_Å": {"Zr–N": [2.224, 2.32]}, "sum_of_those_bonds'_orders": 0.94, "ligand's_intrinsic_charge_e": -0.37}], "angles_degrees": {"N–Zr–N": [58, 89, 91, 101, 103, 105, 110, 114, 130, 145]}, "centre's_charge_e": {"intrinsic": 1.41, "Bader": 2.45}, "dipole_moment_D": 2.82, "highest_filled_level_eV": -5.24, "orbital_gap_eV": 4.86, "zero_point_energy_kJ_per_mol": 982.4, "entropy_at_298_K_J_per_mol_K": 699, "strongest_harmonic_infrared_bands_[cm⁻¹,km/mol]": [[984, 355], [1614, 359], [2944, 323], [2954, 287], [2991, 218]], "atoms_Å": "Zr 0.000 0.000 0.000; C -2.158 -0.335 -2.028; N -1.182 -1.069 -1.264; C -1.196 -2.478 -1.547; H -1.999 -0.443 -3.111; H -3.185 -0.665 -1.812; H -2.107 0.736 -1.798; H -2.171 -2.931 -1.315; H -0.441 -2.996 -0.952; H -0.988 -2.682 -2.608; C 2.226 -1.987 0.112; N 1.330 -1.245 0.964; C 1.661 -1.400 2.352; H 2.168 -3.070 0.303; H 1.987 -1.828 -0.944; H 3.276 -1.686 0.253; H 1.006 -0.790 2.974; H 2.700 -1.099 2.561; H 1.563 -2.446 2.684; C 1.285 1.034 -2.733; N 1.273 0.995 -1.298; C 2.282 1.847 -0.730; H 0.515 0.377 -3.143; H 2.254 0.706 -3.144; H 1.105 2.049 -3.125; H 2.269 1.796 0.365; H 3.295 1.559 -1.053; H 2.147 2.906 -1.005; C -0.968 3.304 0.281; N -0.901 1.923 0.660; C -1.447 1.462 1.783; C -2.239 2.337 2.701; N -1.211 0.183 1.970; C -1.754 -0.559 3.072; H -0.483 3.971 1.005; H -0.452 3.430 -0.671; H -1.998 3.658 0.146; H -2.576 1.803 3.586; H -1.637 3.194 3.011; H -3.110 2.733 2.175; H -2.850 -0.605 3.052; H -1.388 -1.585 3.019; H -1.454 -0.160 4.049"}}, {"species": "Zr(NMe2)3", "name": "tris(dimethylamido)zirconium", "formula": "C6H18N3Zr", "spin": "doublet", "⟨S²⟩_in_ωB97M-V": 0.752, "starts_relaxed": {"by the learned potential": 32, "by DFT, until clearly higher": 1}, "in_PBE0-D3(BJ)": {"bonds_to_the_centre": [{"ligand": "NMe2", "count": 3, "distances_Å": {"Zr–N": 2.038}, "bond_order": 1.01, "relaxed_force_constant_N_per_m": 280, "ligand's_intrinsic_charge_e": -0.32}], "angles_degrees": {"N–Zr–N": [120]}, "centre's_charge_e": {"intrinsic": 0.97, "Bader": 1.82}, "centre's_intrinsic_spin_population": 1.06, "dipole_moment_D": 0.15, "highest_filled_level_eV": -3.89, "orbital_gap_eV": 3.01, "zero_point_energy_kJ_per_mol": 639.4, "entropy_at_298_K_J_per_mol_K": 526, "strongest_harmonic_infrared_bands_[cm⁻¹,km/mol]": [[549, 135], [982, 383], [1288, 153], [2968, 727], [3006, 228]], "atoms_Å": "Zr 0.000 0.000 0.000; C 1.768 2.464 -0.883; N 0.737 1.900 -0.054; C 0.171 2.877 0.843; H 2.158 1.722 -1.584; H 1.389 3.305 -1.481; H 2.613 2.841 -0.289; H 0.935 3.313 1.503; H -0.584 2.424 1.495; H -0.311 3.705 0.303; C -2.217 -1.719 1.071; N -1.838 -0.353 0.808; C -2.877 0.574 1.168; H -1.401 -2.409 0.830; H -3.095 -2.025 0.484; H -2.457 -1.877 2.132; H -3.108 0.536 2.243; H -2.591 1.600 0.924; H -3.810 0.362 0.627; C 2.380 -1.300 -1.291; N 0.989 -1.499 -0.965; C 0.509 -2.780 -1.409; H 2.557 -1.315 -2.376; H 3.017 -2.074 -0.840; H 2.740 -0.338 -0.911; H -0.555 -2.899 -1.192; H 0.632 -2.901 -2.495; H 1.046 -3.610 -0.926"}}, {"species": "Me-amd", "name": "the neutral radical of the N,N'-dimethylacetamidinato ligand", "formula": "C4H9N2", "smiles": "C[N]C(C)=NC", "spin": "doublet", "⟨S²⟩_in_ωB97M-V": 0.786}], "notes_on_the_results": {"doubts": ["The DFT code warned of Me-amd in CCSD(T) (reference not lowest), so that method's value is less sure."]}, "run_times": ["search over shapes, conformers and spins, with the learned potential OrbMol-v2, 3 runs (15 to 43 atoms): 58 to 742 s each on 4 vCPUs (AMD EPYC).", "PBE0-D3(BJ) relaxations and vibrations, in the DFT code, 2 runs (28 to 43 atoms): 262 to 1,104 s each on 16 vCPUs (AMD EPYC).", "single points in four functionals, with PBE0's charges and bond orders, in the DFT code, 2 runs (28 to 43 atoms): 202 to 403 s each on 16 vCPUs (AMD EPYC).", "PBE0-D3(BJ) relaxations and vibrations, in the DFT code (15 atoms): 69 s on 4 vCPUs (AMD EPYC).", "single points in four functionals, with PBE0's charges and bond orders, in the DFT code (15 atoms): 68 s on 4 vCPUs (AMD EPYC).", "PBE0 single points without and with spin–orbit coupling, in the DFT code (43 atoms): 47 s on 16 vCPUs (AMD EPYC).", "CCSD(T) in a triple-zeta basis, and MP2 in a quadruple-zeta one, in the DFT code, 2 runs (28 to 43 atoms): 113 to 204 s each on one H200.", "PBE0 single points without and with spin–orbit coupling, in the DFT code (28 atoms): 133 s on 8 vCPUs (AMD EPYC).", "PBE0 single points without and with spin–orbit coupling, in the DFT code (15 atoms): 29 s on 4 vCPUs (AMD EPYC).", "CCSD(T) in a triple-zeta basis, and MP2 in a quadruple-zeta one, in the DFT code, 2 runs (15 atoms): 464 to 522 s each on 16 vCPUs (AMD EPYC).", "PBE0-D3(BJ) single points of the two unrelaxed fragments, in the DFT code (28 atoms): 21 s on 16 vCPUs (AMD EPYC)."]}